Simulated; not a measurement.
{"formula": "BaCa2Si3O9", "space_group": "P-1", "property": "surface energy and band edges", "of": {"face": "(0 1 0)", "termination": "O (out of SiO), with BaO at 0.98 Å, Si (out of SiO) at 1.30 Å and O at 1.59 Å beneath it as cut"}, "method": {"name": "r²SCAN on a slab, with HSE06 for the band edges that are marked so", "program": "dft", "known_error": "In our tests on ten faces, ionisation energies were on average 0.4 eV off in HSE06 and 0.8 in r²SCAN, and up to 1.1 and 1.7 too low (MgO), and seven faces' affinities 0.3 and 0.4 eV off on average, and up to 0.9 and 1.2; the surface energy is untested."}, "notes": ["The band edges are the crystal's own, and leave out the face's states in the gap.", "The cut isn't flat, but goes round some atoms.", "The slab is bare and stoichiometric. A learned potential (PET-OMat) chose its cut and starting positions, from which r²SCAN relaxed it, with its middle held. A reconstruction may have been missed.", "The remaining notes are on the crystal's structure and ground state.", "The gap in r²SCAN is typically 20 to 30% too narrow, by our tests."], "values": {"surface_energy_J_per_m2": 0.81, "ionisation_energy_eV": 6.7, "electron_affinity_eV": 1.2, "ionisation_energy_hse06_eV": 7.5, "electron_affinity_hse06_eV": 0.99, "gap_at_face_eV": 3.87, "filled_surface_states_above_valence_top_eV": 0.64, "empty_surface_states_below_conduction_bottom_eV": 0.99, "tensile_surface_stress_averaged_over_directions_N_per_m": 1.3, "outer_atoms_move_out_from_slab_middle_A": {"O": -0.11}}, "structure": {"cell": {"a": 6.693, "b": 6.759, "c": 9.622, "alpha": 88.28, "beta": 69.79, "gamma": 77.73}, "sites": [["Ba", "2i", 0.1691, 0.4515, 0.1514], ["Ca", "2i", 0.2261, 0.9379, 0.8277], ["Ca", "2i", 0.2749, 0.2208, 0.4891], ["Si", "2i", 0.2306, 0.7351, 0.4809], ["Si", "2i", 0.2917, 0.9413, 0.1951], ["Si", "2i", 0.3766, 0.4036, 0.7764], ["O", "2i", 0.0385, 0.6407, 0.5866], ["O", "2i", 0.138, 0.8618, 0.3548], ["O", "2i", 0.1534, 0.0087, 0.0892], ["O", "2i", 0.2275, 0.601, 0.8755], ["O", "2i", 0.2337, 0.2669, 0.7366], ["O", "2i", 0.337, 0.8729, 0.5557], ["O", "2i", 0.4001, 0.1134, 0.2328], ["O", "2i", 0.4252, 0.5454, 0.3722], ["O", "2i", 0.4826, 0.7298, 0.1242]], "relaxed_in": "r²SCAN", "starting_structure": "a measured one from the Crystallography Open Database", "slab": {"atoms": 90, "thickness_A": 19.8, "surface_cell": {"a": 6.69, "b": 9.62, "gamma": 110.2}}}, "ground_state": {"method": "r²SCAN", "program": "dft", "energy_above_hull_meV_per_atom": 0, "magnetic_order": "none"}, "notes_on_the_results": {"notes": ["The cut breaks 13.2 Ba–O (2.83 to 3.30 Å) and 9.9 Ca–O (2.31 to 2.94 Å) bonds per nm², besides 3.3 Ba–O (3.37 Å) contacts, for the two new faces together."]}, "run_times": {"this_property": ["The learned potential PET-OMat, first guess at the structure, which DFT may not use (30 atoms): 13 s on 4 vCPUs (AMD EPYC).", "The learned potential PET-OMat, screening and relaxations of candidate slabs, 3 runs (at most 128 atoms): from 5.0 min (1 face) to 33 min (17 faces) on 16 vCPUs (AMD EPYC), summing to 43 min.", "r²SCAN relaxation in a fixed cell, 6 runs (cell with vacuum): from 32 s (60 atoms, 6 k-points, 7 steps) to 88 s (90 atoms, 6 k-points, 9 steps) on 16 vCPUs (AMD EPYC), summing to 4.8 min.", "r²SCAN single point, 12 runs: from 7 s (30 atoms, 36 k-points) to 30 s (90 atoms, 9 k-points, cell with vacuum) on 16 vCPUs (AMD EPYC), summing to 3.6 min.", "r²SCAN single point with band energies, 3 runs (90 atoms, 9 k-points, cell with vacuum): from 78 s (bands at 17 k-points) to 99 s (bands at 20 k-points) on 16 vCPUs (AMD EPYC), summing to 4.5 min.", "r²SCAN single point with band energies, 2 runs (30 atoms, 18 k-points, bands at 1 k-point): 18 to 19 s each on 4 vCPUs (AMD EPYC).", "HSE06 single point with band energies (30 atoms, 18 k-points, bands at 3 k-points): 29 s on 16 vCPUs (AMD EPYC).", "HSE06 single point, 3 runs (60 atoms, 4 k-points, cell with vacuum): 16 to 30 min each on 16 vCPUs (AMD EPYC), summing to 69 min.", "Together these used 34 vCPU-hours.", "These runs were for 3 cuts of its faces together."]}}